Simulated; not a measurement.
{"series": "A molecule breaks one of a surface atom's bonds (the etchant: HF; the proton's relay: none; the surface: Si₀.₅Ge₀.₅(100)-(2×1), with one H on each dimer atom; the site: 2; the bond: to *Ge (a back bond); the atom's bonds to the solid: 3)", "what_changes": "the atom's end groups", "about": "These values are gathered from the members' own records, and the series may have further members that aren't given here. A pair of members is compared in the methods that have both. The methods disagree on it if two put it in opposite orders, each by more than any stated margin, and it's otherwise too close to tell if one is within that margin. Signs are counted likewise. A percentage is null where the mean size is within the margin. Agreement between methods doesn't show that they're right.", "quantities": [{"quantity": "the barrier from the lowest earlier minimum on the surface to the saddle, in eV", "methods_and_checks": ["Plane-wave PAW DFT on slabs in VASP 6.6.1, with no zero-point terms. A learned potential proposed the structures, r²SCAN+rVV10 converged them, and any other method is a single point on those. Where 17 saddles from the same search were set against experiments, mostly for small molecules on silicon and metals, r²SCAN+rVV10's energy from the gas was off by 0.38 eV on average (70% of their mean size), and too low in 16. Against seven measured activation energies of eliminations from silanes, halodisilanes and germanes in the gas, r²SCAN+rVV10 with zero-point terms was off by 0.18 eV on average (8%), and missed our mark on the changes between like reactions (0.28 eV off, or about 100% of their mean size). On those molecules ωB97M-V (7%) and CCSD(T) (5%) met our marks. The highest step of one atom's removal didn't predict the measured activation energies of eight whole etches of Si and SiO₂, and missed our mark. Three of those, all by halogens or their atoms, had a stage for which no path to a stable product was found, and the other five were off by 0.8 eV on average (about 80%). These checks, and any counts of repeated searches, are from calculations in our DFT code, another code. The quickest 26 of 28 steps that were searched afresh in both codes had the same sort of outcome, though in one a search found only a part of the path. Their r²SCAN+rVV10 barriers and other energies differed by a mean 0.018 eV (under 2%), and by at most 0.05 eV but for two reaction energies (0.13 and 0.28 eV), whose searches probably found different products. The other 2 weren't compared. RPBE has no dispersion term, so can put a state that dispersion binds, as it does a large adsorbed molecule, far too high. The methods' agreement is therefore also counted without it. A value “on a cluster” is a hybrid's on the slab, corrected to the named method on a cluster that is cut from it, and so isn't independent of that hybrid's."], "members": [{"member": "F", "note": "Its own record lists a doubt.", "r²SCAN+rVV10": 1.46, "HSE06-D3(BJ)": 1.62, "rev-vdW-DF2": 1.39, "RPBE": 1.49, "ωB97M-V on a cluster": 1.65}, {"member": "H", "note": "Its own record lists a doubt.", "r²SCAN+rVV10": 1.54, "HSE06-D3(BJ)": 1.68, "rev-vdW-DF2": 1.43, "RPBE": 1.55, "ωB97M-V on a cluster": 1.73}], "agreement": {"margin": 0.03, "all methods but RPBE and ωB97M-V on a cluster": {"on_each_member's_sign": {"agree": 2, "disagree": 0}, "on_each_pair's_order": {"agree": 1, "disagree": 0}}, "all methods": {"on_each_member's_sign": {"agree": 2, "disagree": 0}, "on_each_pair's_order": {"agree": 1, "disagree": 0}}, "HSE06-D3(BJ) against r²SCAN+rVV10": {"on_each_member's_sign": {"agree": 2, "disagree": 0}, "on_each_pair's_order": {"agree": 1, "disagree": 0}, "mean_difference": 0.15, "mean_absolute_difference_as_percent_of_the_mean_size": 10.0, "mean_absolute_difference_in_changes_between_members_as_percent_of_their_mean_size": 25.0}, "rev-vdW-DF2 against r²SCAN+rVV10": {"on_each_member's_sign": {"agree": 2, "disagree": 0}, "on_each_pair's_order": {"agree": 1, "disagree": 0}, "mean_difference": -0.09, "mean_absolute_difference_as_percent_of_the_mean_size": 6.0, "mean_absolute_difference_in_changes_between_members_as_percent_of_their_mean_size": 50.0}, "RPBE against r²SCAN+rVV10": {"on_each_member's_sign": {"agree": 2, "disagree": 0}, "on_each_pair's_order": {"agree": 1, "disagree": 0}, "mean_difference": 0.02, "mean_absolute_difference_as_percent_of_the_mean_size": 1.3, "mean_absolute_difference_in_changes_between_members_as_percent_of_their_mean_size": 25.0}, "ωB97M-V on a cluster against r²SCAN+rVV10": {"on_each_member's_sign": {"agree": 2, "disagree": 0}, "on_each_pair's_order": {"agree": 1, "disagree": 0}, "mean_difference": 0.19, "mean_absolute_difference_as_percent_of_the_mean_size": 12.7, "mean_absolute_difference_in_changes_between_members_as_percent_of_their_mean_size": 0.0}}}, {"quantity": "the largest rise on the whole way from the reactants to the products, any desorption included, in eV", "methods_and_checks": ["Plane-wave PAW DFT on slabs in VASP 6.6.1, with no zero-point terms. A learned potential proposed the structures, r²SCAN+rVV10 converged them, and any other method is a single point on those. Where 17 saddles from the same search were set against experiments, mostly for small molecules on silicon and metals, r²SCAN+rVV10's energy from the gas was off by 0.38 eV on average (70% of their mean size), and too low in 16. Against seven measured activation energies of eliminations from silanes, halodisilanes and germanes in the gas, r²SCAN+rVV10 with zero-point terms was off by 0.18 eV on average (8%), and missed our mark on the changes between like reactions (0.28 eV off, or about 100% of their mean size). On those molecules ωB97M-V (7%) and CCSD(T) (5%) met our marks. The highest step of one atom's removal didn't predict the measured activation energies of eight whole etches of Si and SiO₂, and missed our mark. Three of those, all by halogens or their atoms, had a stage for which no path to a stable product was found, and the other five were off by 0.8 eV on average (about 80%). These checks, and any counts of repeated searches, are from calculations in our DFT code, another code. The quickest 26 of 28 steps that were searched afresh in both codes had the same sort of outcome, though in one a search found only a part of the path. Their r²SCAN+rVV10 barriers and other energies differed by a mean 0.018 eV (under 2%), and by at most 0.05 eV but for two reaction energies (0.13 and 0.28 eV), whose searches probably found different products. The other 2 weren't compared. RPBE has no dispersion term, so can put a state that dispersion binds, as it does a large adsorbed molecule, far too high. The methods' agreement is therefore also counted without it. A value “on a cluster” is a hybrid's on the slab, corrected to the named method on a cluster that is cut from it, and so isn't independent of that hybrid's."], "members": [{"member": "F", "note": "Its own record lists a doubt.", "r²SCAN+rVV10": 1.46, "HSE06-D3(BJ)": 1.62, "rev-vdW-DF2": 1.39, "RPBE": 1.49, "ωB97M-V on a cluster": 1.65}, {"member": "H", "note": "Its own record lists a doubt.", "r²SCAN+rVV10": 1.54, "HSE06-D3(BJ)": 1.68, "rev-vdW-DF2": 1.43, "RPBE": 1.55, "ωB97M-V on a cluster": 1.73}], "agreement": {"margin": 0.03, "all methods but RPBE and ωB97M-V on a cluster": {"on_each_member's_sign": {"agree": 2, "disagree": 0}, "on_each_pair's_order": {"agree": 1, "disagree": 0}}, "all methods": {"on_each_member's_sign": {"agree": 2, "disagree": 0}, "on_each_pair's_order": {"agree": 1, "disagree": 0}}, "HSE06-D3(BJ) against r²SCAN+rVV10": {"on_each_member's_sign": {"agree": 2, "disagree": 0}, "on_each_pair's_order": {"agree": 1, "disagree": 0}, "mean_difference": 0.15, "mean_absolute_difference_as_percent_of_the_mean_size": 10.0, "mean_absolute_difference_in_changes_between_members_as_percent_of_their_mean_size": 25.0}, "rev-vdW-DF2 against r²SCAN+rVV10": {"on_each_member's_sign": {"agree": 2, "disagree": 0}, "on_each_pair's_order": {"agree": 1, "disagree": 0}, "mean_difference": -0.09, "mean_absolute_difference_as_percent_of_the_mean_size": 6.0, "mean_absolute_difference_in_changes_between_members_as_percent_of_their_mean_size": 50.0}, "RPBE against r²SCAN+rVV10": {"on_each_member's_sign": {"agree": 2, "disagree": 0}, "on_each_pair's_order": {"agree": 1, "disagree": 0}, "mean_difference": 0.02, "mean_absolute_difference_as_percent_of_the_mean_size": 1.3, "mean_absolute_difference_in_changes_between_members_as_percent_of_their_mean_size": 25.0}, "ωB97M-V on a cluster against r²SCAN+rVV10": {"on_each_member's_sign": {"agree": 2, "disagree": 0}, "on_each_pair's_order": {"agree": 1, "disagree": 0}, "mean_difference": 0.19, "mean_absolute_difference_as_percent_of_the_mean_size": 12.7, "mean_absolute_difference_in_changes_between_members_as_percent_of_their_mean_size": 0.0}}}, {"quantity": "the saddle's energy from the gas, in eV", "methods_and_checks": ["Plane-wave PAW DFT on slabs in VASP 6.6.1, with no zero-point terms. A learned potential proposed the structures, r²SCAN+rVV10 converged them, and any other method is a single point on those. Where 17 saddles from the same search were set against experiments, mostly for small molecules on silicon and metals, r²SCAN+rVV10's energy from the gas was off by 0.38 eV on average (70% of their mean size), and too low in 16. Against seven measured activation energies of eliminations from silanes, halodisilanes and germanes in the gas, r²SCAN+rVV10 with zero-point terms was off by 0.18 eV on average (8%), and missed our mark on the changes between like reactions (0.28 eV off, or about 100% of their mean size). On those molecules ωB97M-V (7%) and CCSD(T) (5%) met our marks. The highest step of one atom's removal didn't predict the measured activation energies of eight whole etches of Si and SiO₂, and missed our mark. Three of those, all by halogens or their atoms, had a stage for which no path to a stable product was found, and the other five were off by 0.8 eV on average (about 80%). These checks, and any counts of repeated searches, are from calculations in our DFT code, another code. The quickest 26 of 28 steps that were searched afresh in both codes had the same sort of outcome, though in one a search found only a part of the path. Their r²SCAN+rVV10 barriers and other energies differed by a mean 0.018 eV (under 2%), and by at most 0.05 eV but for two reaction energies (0.13 and 0.28 eV), whose searches probably found different products. The other 2 weren't compared. RPBE has no dispersion term, so can put a state that dispersion binds, as it does a large adsorbed molecule, far too high. The methods' agreement is therefore also counted without it. A value “on a cluster” is a hybrid's on the slab, corrected to the named method on a cluster that is cut from it, and so isn't independent of that hybrid's."], "members": [{"member": "F", "note": "Its own record lists a doubt.", "r²SCAN+rVV10": 1.07, "HSE06-D3(BJ)": 1.28, "rev-vdW-DF2": 1.04, "RPBE": 1.42, "ωB97M-V on a cluster": 1.31}, {"member": "H", "note": "Its own record lists a doubt.", "r²SCAN+rVV10": 1.3, "HSE06-D3(BJ)": 1.48, "rev-vdW-DF2": 1.22, "RPBE": 1.56, "ωB97M-V on a cluster": 1.53}], "agreement": {"margin": 0.03, "all methods but RPBE and ωB97M-V on a cluster": {"on_each_member's_sign": {"agree": 2, "disagree": 0}, "on_each_pair's_order": {"agree": 1, "disagree": 0}}, "all methods": {"on_each_member's_sign": {"agree": 2, "disagree": 0}, "on_each_pair's_order": {"agree": 1, "disagree": 0}}, "HSE06-D3(BJ) against r²SCAN+rVV10": {"on_each_member's_sign": {"agree": 2, "disagree": 0}, "on_each_pair's_order": {"agree": 1, "disagree": 0}, "mean_difference": 0.195, "mean_absolute_difference_as_percent_of_the_mean_size": 16.5, "mean_absolute_difference_in_changes_between_members_as_percent_of_their_mean_size": 13.0}, "rev-vdW-DF2 against r²SCAN+rVV10": {"on_each_member's_sign": {"agree": 2, "disagree": 0}, "on_each_pair's_order": {"agree": 1, "disagree": 0}, "mean_difference": -0.055, "mean_absolute_difference_as_percent_of_the_mean_size": 4.6, "mean_absolute_difference_in_changes_between_members_as_percent_of_their_mean_size": 21.7}, "RPBE against r²SCAN+rVV10": {"on_each_member's_sign": {"agree": 2, "disagree": 0}, "on_each_pair's_order": {"agree": 1, "disagree": 0}, "mean_difference": 0.305, "mean_absolute_difference_as_percent_of_the_mean_size": 25.7, "mean_absolute_difference_in_changes_between_members_as_percent_of_their_mean_size": 39.1}, "ωB97M-V on a cluster against r²SCAN+rVV10": {"on_each_member's_sign": {"agree": 2, "disagree": 0}, "on_each_pair's_order": {"agree": 1, "disagree": 0}, "mean_difference": 0.235, "mean_absolute_difference_as_percent_of_the_mean_size": 19.8, "mean_absolute_difference_in_changes_between_members_as_percent_of_their_mean_size": 4.3}}}, {"quantity": "the adsorption energy, in eV", "methods_and_checks": ["Plane-wave PAW DFT on slabs in VASP 6.6.1, with no zero-point terms. A learned potential proposed the structures, r²SCAN+rVV10 converged them, and any other method is a single point on those. Where 17 saddles from the same search were set against experiments, mostly for small molecules on silicon and metals, r²SCAN+rVV10's energy from the gas was off by 0.38 eV on average (70% of their mean size), and too low in 16. Against seven measured activation energies of eliminations from silanes, halodisilanes and germanes in the gas, r²SCAN+rVV10 with zero-point terms was off by 0.18 eV on average (8%), and missed our mark on the changes between like reactions (0.28 eV off, or about 100% of their mean size). On those molecules ωB97M-V (7%) and CCSD(T) (5%) met our marks. The highest step of one atom's removal didn't predict the measured activation energies of eight whole etches of Si and SiO₂, and missed our mark. Three of those, all by halogens or their atoms, had a stage for which no path to a stable product was found, and the other five were off by 0.8 eV on average (about 80%). These checks, and any counts of repeated searches, are from calculations in our DFT code, another code. The quickest 26 of 28 steps that were searched afresh in both codes had the same sort of outcome, though in one a search found only a part of the path. Their r²SCAN+rVV10 barriers and other energies differed by a mean 0.018 eV (under 2%), and by at most 0.05 eV but for two reaction energies (0.13 and 0.28 eV), whose searches probably found different products. The other 2 weren't compared. RPBE has no dispersion term, so can put a state that dispersion binds, as it does a large adsorbed molecule, far too high. The methods' agreement is therefore also counted without it. A value “on a cluster” is a hybrid's on the slab, corrected to the named method on a cluster that is cut from it, and so isn't independent of that hybrid's."], "members": [{"member": "F", "note": "Its own record lists a doubt.", "r²SCAN+rVV10": -0.39, "HSE06-D3(BJ)": -0.33, "rev-vdW-DF2": -0.35, "RPBE": -0.07, "ωB97M-V on a cluster": -0.34}, {"member": "H", "note": "Its own record lists a doubt.", "r²SCAN+rVV10": -0.23, "HSE06-D3(BJ)": -0.2, "rev-vdW-DF2": -0.2, "RPBE": 0.01, "ωB97M-V on a cluster": -0.19}], "agreement": {"margin": 0.03, "all methods but RPBE and ωB97M-V on a cluster": {"on_each_member's_sign": {"agree": 2, "disagree": 0}, "on_each_pair's_order": {"agree": 1, "disagree": 0}}, "all methods": {"on_each_member's_sign": {"agree": 1, "disagree": 0, "too_close_to_tell": 1}, "on_each_pair's_order": {"agree": 1, "disagree": 0}}, "HSE06-D3(BJ) against r²SCAN+rVV10": {"on_each_member's_sign": {"agree": 2, "disagree": 0}, "on_each_pair's_order": {"agree": 1, "disagree": 0}, "mean_difference": 0.045, "mean_absolute_difference_as_percent_of_the_mean_size": 14.5, "mean_absolute_difference_in_changes_between_members_as_percent_of_their_mean_size": 18.8}, "rev-vdW-DF2 against r²SCAN+rVV10": {"on_each_member's_sign": {"agree": 2, "disagree": 0}, "on_each_pair's_order": {"agree": 1, "disagree": 0}, "mean_difference": 0.035, "mean_absolute_difference_as_percent_of_the_mean_size": 11.3, "mean_absolute_difference_in_changes_between_members_as_percent_of_their_mean_size": 6.3}, "RPBE against r²SCAN+rVV10": {"on_each_member's_sign": {"agree": 1, "disagree": 0, "too_close_to_tell": 1}, "on_each_pair's_order": {"agree": 1, "disagree": 0}, "mean_difference": 0.28, "mean_absolute_difference_as_percent_of_the_mean_size": 90.3, "mean_absolute_difference_in_changes_between_members_as_percent_of_their_mean_size": 50.0}, "ωB97M-V on a cluster against r²SCAN+rVV10": {"on_each_member's_sign": {"agree": 2, "disagree": 0}, "on_each_pair's_order": {"agree": 1, "disagree": 0}, "mean_difference": 0.045, "mean_absolute_difference_as_percent_of_the_mean_size": 14.5, "mean_absolute_difference_in_changes_between_members_as_percent_of_their_mean_size": 6.2}}}, {"quantity": "the reaction energy, in eV", "methods_and_checks": ["Plane-wave PAW DFT on slabs in VASP 6.6.1, with no zero-point terms. A learned potential proposed the structures, r²SCAN+rVV10 converged them, and any other method is a single point on those. Where 17 saddles from the same search were set against experiments, mostly for small molecules on silicon and metals, r²SCAN+rVV10's energy from the gas was off by 0.38 eV on average (70% of their mean size), and too low in 16. Against seven measured activation energies of eliminations from silanes, halodisilanes and germanes in the gas, r²SCAN+rVV10 with zero-point terms was off by 0.18 eV on average (8%), and missed our mark on the changes between like reactions (0.28 eV off, or about 100% of their mean size). On those molecules ωB97M-V (7%) and CCSD(T) (5%) met our marks. The highest step of one atom's removal didn't predict the measured activation energies of eight whole etches of Si and SiO₂, and missed our mark. Three of those, all by halogens or their atoms, had a stage for which no path to a stable product was found, and the other five were off by 0.8 eV on average (about 80%). These checks, and any counts of repeated searches, are from calculations in our DFT code, another code. The quickest 26 of 28 steps that were searched afresh in both codes had the same sort of outcome, though in one a search found only a part of the path. Their r²SCAN+rVV10 barriers and other energies differed by a mean 0.018 eV (under 2%), and by at most 0.05 eV but for two reaction energies (0.13 and 0.28 eV), whose searches probably found different products. The other 2 weren't compared. RPBE has no dispersion term, so can put a state that dispersion binds, as it does a large adsorbed molecule, far too high. The methods' agreement is therefore also counted without it. A value “on a cluster” is a hybrid's on the slab, corrected to the named method on a cluster that is cut from it, and so isn't independent of that hybrid's."], "members": [{"member": "F", "note": "Its own record lists a doubt.", "r²SCAN+rVV10": -0.71, "HSE06-D3(BJ)": -0.5, "rev-vdW-DF2": -0.54, "RPBE": -0.17, "ωB97M-V on a cluster": -0.67}, {"member": "H", "note": "Its own record lists a doubt. It's to the lowest product found. The path's own is -0.37 eV in r²SCAN+rVV10. ", "r²SCAN+rVV10": -0.49, "HSE06-D3(BJ)": -0.31, "rev-vdW-DF2": -0.38, "RPBE": -0.03}], "agreement": {"margin": 0.03, "all methods but RPBE and ωB97M-V on a cluster": {"on_each_member's_sign": {"agree": 2, "disagree": 0}, "on_each_pair's_order": {"agree": 1, "disagree": 0}}, "all methods": {"on_each_member's_sign": {"agree": 1, "disagree": 0, "too_close_to_tell": 1}, "on_each_pair's_order": {"agree": 1, "disagree": 0}}, "HSE06-D3(BJ) against r²SCAN+rVV10": {"on_each_member's_sign": {"agree": 2, "disagree": 0}, "on_each_pair's_order": {"agree": 1, "disagree": 0}, "mean_difference": 0.195, "mean_absolute_difference_as_percent_of_the_mean_size": 32.5, "mean_absolute_difference_in_changes_between_members_as_percent_of_their_mean_size": 13.6}, "rev-vdW-DF2 against r²SCAN+rVV10": {"on_each_member's_sign": {"agree": 2, "disagree": 0}, "on_each_pair's_order": {"agree": 1, "disagree": 0}, "mean_difference": 0.14, "mean_absolute_difference_as_percent_of_the_mean_size": 23.3, "mean_absolute_difference_in_changes_between_members_as_percent_of_their_mean_size": 27.3}, "RPBE against r²SCAN+rVV10": {"on_each_member's_sign": {"agree": 1, "disagree": 0, "too_close_to_tell": 1}, "on_each_pair's_order": {"agree": 1, "disagree": 0}, "mean_difference": 0.5, "mean_absolute_difference_as_percent_of_the_mean_size": 83.3, "mean_absolute_difference_in_changes_between_members_as_percent_of_their_mean_size": 36.4}}}]}